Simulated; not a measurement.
{"material": "amorphous SiO₂/largely crystalline HfO₂ with an oxide layer of 50% Be and 50% In", "family": "dipole layers between amorphous silica and largely crystalline hafnia", "design": {"dopant": "Be", "codopant": "In", "share": 50}, "added_cations_1e14_per_cm2": {"Be": 3.63, "In": 3.63}, "method": "Learned potentials made this structure. NEP89 quenched the two films, and PET-MAD relaxed them, and then, with every mass set to 25 u, melted the middle of the stack at 5000 K, held it at 3200 K for 4.5 ps, cooled it to 1400 K in 9 ps and then to 100 K, and relaxed it. r²SCAN at 500 eV (PAW, Γ point, dipole correction) then relaxed it for up to 12 steps, towards 0.12 eV/Å. Atoms tagged 0 stayed where the potentials put them, and those tagged 2 moved as one body. The undoped stacks' and crystalline oxides' values were calculated beforehand in the DFT code, with the same PAW files. A threshold shift is the vacuum step of a blank, which is the same stack with a layer of HfO₂, less this stack's.", "check_against_measurements": "This method missed its check: for six elements, differences between mean shifts were 0.32 V off, where 0.25 was allowed and predicting no change gives 0.44. That supports a large change's direction, and not its size. The other quantities are unchecked. No measured shift was compared for Be. No measured shift was compared for In.", "limits": "There is no silicon channel, gate metal or fixed charge, and the layer was put at the interface by hand. The potentials have no explicit long-range electrostatics. PET-MAD's energies favour large dipoles more than r²SCAN's do, so it probably exaggerates differences between layers. The slab's free faces can set its gap. The melt's height is fixed by an assumed volume for each oxide, which the added thickness mostly repeats.", "note": "This is one small glass. Its step scatters from glass to glass by 0.6 to 1.2 V, depending on the layer, so only the mean of many is a prediction. A state's shares are as the DFT code divides it among the atoms, and another division would give other shares.", "zero_of_the_shifts": "The blank only adds HfO₂ to HfO₂, which should shift nothing, yet its vacuum step lies 0.26 ± 0.05 V from that of the stack with no layer, for an unknown cause. So the zero of these shifts is unsure by about that much, and those from the blank were mostly more negative than the measured ones. This layer's mean shift is negative from the blank and positive from the stack with no layer, so the calculation doesn't show which way it moves a threshold.", "threshold_shift_of_all_cells_V": {"mean": -0.078, "standard_error": 0.077, "cells": 125, "mean_from_the_stack_with_no_layer": 0.182}, "r2SCAN": {"vacuum_step_hafnia_less_silica_eV": -1.423, "slab_gap_eV": 3.048, "highest_filled_state_shares": {"Si": 0.04, "O": 0.94, "Hf": 0.0, "In": 0.0, "Be": 0.02}, "lowest_empty_state_shares": {"Si": 0.03, "O": 0.52, "Hf": 0.05, "In": 0.39, "Be": 0.01}, "threshold_shift_V": -0.117, "largest_force_left_eV_per_angstrom": 0.903, "dopants": {"Be": {"effective_coordination_number": 3.07, "oxygen_bond_angstrom": 1.573, "share_of_its_oxygens_on_Si": 0.46, "share_of_its_oxygens_on_Hf": 0.54}, "In": {"effective_coordination_number": 4.65, "oxygen_bond_angstrom": 2.143, "share_of_its_oxygens_on_Si": 0.38, "share_of_its_oxygens_on_Hf": 0.69}}, "Si_O_Si_bridges": 44, "oxygens_on_one_Si": 10, "O_O_bonds": 0}, "structure_from_the_learned_potentials": {"cell_angstrom": [10.5, 10.5, 29.0], "elements": "Si O Si O O O O Si Si Si O Si Si O O O O O Si O O O Si Si O O Si O O Si Si O Si O O O O O Si O O Si O O O O O Si Si O O O O Si Si O O O O O O Si Si O O O O Si O Si O O O Hf Hf O Hf Hf O Hf Hf O O O O O O O O O Hf Hf Hf O O O O O O O Hf Hf Hf Hf O O O O Hf O O O Hf O O Hf O O O O O Hf O O O O O Hf O O O O Hf O Hf Hf Hf Hf O O O O O Hf O O O In O In Be O Be In In O Be O Be O O O", "tags": "111110010000110110011101010101100001001110000101001011000001110010111011222111211211211111222111121211121212111112122212112122121112111112111221111111111111111111", "positions_angstrom": [[6.367, 6.129, 10.052], [9.066, 8.539, 12.084], [2.908, 4.226, 12.298], [3.336, 0.582, 12.272], [7.144, 0.245, 10.127], [4.228, 0.771, 6.378], [3.615, 0.023, 8.732], [0.18, 5.342, 10.121], [8.544, 1.323, 6.494], [1.654, 8.799, 6.998], [7.317, 7.693, 6.475], [6.32, 3.353, 6.53], [3.448, 5.322, 15.139], [7.445, 2.74, 10.552], [10.498, 6.438, 8.919], [7.175, 6.66, 11.375], [9.222, 4.702, 10.461], [3.289, 8.769, 6.829], [4.272, 9.977, 7.347], [7.303, 10.281, 16.347], [0.409, 0.205, 12.655], [7.497, 7.488, 13.984], [1.027, 1.058, 6.209], [6.116, 3.021, 9.627], [3.034, 5.487, 8.395], [4.821, 2.17, 10.199], [7.544, 6.204, 7.117], [2.49, 7.397, 9.966], [8.376, 9.32, 8.358], [4.414, 1.732, 11.693], [8.826, 3.318, 11.22], [3.107, 3.1, 7.504], [0.102, 6.146, 7.339], [7.594, 2.522, 5.945], [7.888, 10.376, 6.078], [8.296, 0.466, 12.492], [9.104, 5.886, 6.81], [1.35, 9.315, 8.54], [1.99, 10.072, 12.513], [9.725, 10.32, 10.298], [0.753, 6.104, 11.394], [2.081, 4.222, 8.039], [1.308, 1.248, 7.814], [0.946, 4.78, 7.032], [2.177, 1.953, 5.431], [2.231, 9.91, 14.145], [8.712, 1.345, 8.138], [6.888, 0.087, 11.717], [7.343, 9.203, 7.078], [6.665, 4.953, 6.537], [8.711, 3.602, 12.872], [1.139, 9.95, 5.951], [5.779, 1.096, 12.32], [3.472, 6.206, 9.806], [8.544, 0.18, 9.262], [5.803, 9.532, 7.47], [6.145, 2.661, 8.008], [0.892, 7.412, 6.689], [7.179, 6.339, 8.696], [5.516, 9.899, 18.33], [1.161, 4.009, 9.483], [9.574, 10.079, 11.887], [2.012, 0.276, 8.926], [4.918, 3.121, 5.693], [3.388, 5.093, 11.05], [10.025, 1.533, 5.849], [1.79, 1.11, 10.294], [7.575, 7.864, 12.424], [5.91, 4.568, 10.001], [3.613, 2.255, 6.204], [4.955, 6.869, 9.875], [6.495, 9.077, 12.102], [2.083, 9.654, 21.72], [9.089, 7.982, 22.851], [0.35, 5.546, 21.242], [0.418, 6.304, 19.091], [9.07, 2.653, 20.645], [4.293, 7.825, 16.002], [9.099, 4.556, 21.748], [0.444, 0.283, 14.925], [5.649, 8.002, 19.221], [7.34, 6.737, 22.978], [7.134, 6.274, 19.318], [7.18, 1.025, 20.46], [5.587, 1.59, 22.425], [2.193, 1.494, 18.78], [5.747, 7.319, 17.266], [0.748, 4.316, 15.811], [3.882, 3.659, 20.08], [3.87, 1.346, 16.754], [3.83, 0.255, 22.258], [7.331, 0.254, 22.269], [5.587, 7.991, 22.844], [3.988, 1.068, 20.39], [0.66, 8.958, 19.165], [3.75, 3.816, 15.769], [8.892, 1.654, 18.832], [3.842, 9.177, 23.561], [8.553, 7.176, 17.209], [9.09, 1.586, 22.441], [0.15, 0.655, 18.456], [0.247, 4.55, 17.773], [3.662, 0.023, 18.512], [3.85, 5.549, 21.241], [3.738, 6.175, 19.255], [2.089, 1.59, 22.423], [8.808, 4.607, 17.935], [2.078, 7.084, 21.044], [5.41, 2.92, 16.742], [7.465, 8.882, 19.484], [3.723, 8.829, 19.759], [1.226, 0.401, 16.734], [2.11, 2.628, 20.58], [5.6, 4.563, 21.738], [5.904, 1.579, 15.027], [0.329, 0.252, 22.268], [5.58, 7.083, 21.038], [3.839, 6.735, 22.981], [5.964, 1.973, 18.414], [0.335, 9.172, 23.569], [9.907, 9.224, 14.976], [7.4, 0.265, 18.465], [7.329, 9.175, 23.569], [7.016, 3.877, 15.948], [2.099, 4.56, 21.739], [0.34, 6.732, 22.987], [7.353, 3.622, 20.268], [7.355, 5.547, 21.24], [0.336, 3.71, 20.058], [2.759, 6.4, 16.176], [1.944, 2.006, 14.718], [5.589, 9.655, 21.709], [2.111, 2.542, 16.736], [9.198, 9.784, 17.987], [7.161, 5.523, 17.445], [9.263, 7.971, 18.989], [5.643, 2.593, 20.582], [2.086, 7.986, 22.849], [4.93, 9.613, 15.163], [3.056, 8.775, 17.4], [0.343, 1.193, 20.473], [9.092, 7.079, 21.043], [9.083, 9.65, 21.723], [2.208, 7.665, 19.013], [2.382, 4.141, 18.054], [1.712, 8.714, 11.852], [9.992, 2.288, 10.962], [0.414, 3.445, 13.924], [1.511, 3.375, 12.09], [7.753, 2.559, 14.436], [0.985, 2.437, 10.696], [4.052, 3.048, 12.57], [1.545, 7.414, 11.105], [8.194, 8.493, 15.637], [3.757, 0.82, 14.596], [9.676, 1.889, 14.773], [3.802, 4.715, 18.575], [4.759, 6.241, 14.818], [6.085, 0.07, 15.536], [0.268, 2.564, 17.578], [5.298, 4.58, 17.876], [2.666, 5.009, 13.71]]}, "structure_after_r2SCAN": {"cell_angstrom": [10.5, 10.5, 29.0], "elements": "Si O Si O O O O Si Si Si O Si Si O O O O O Si O O O Si Si O O Si O O Si Si O Si O O O O O Si O O Si O O O O O Si Si O O O O Si Si O O O O O O Si Si O O O O Si O Si O O O Hf Hf O Hf Hf O Hf Hf O O O O O O O O O Hf Hf Hf O O O O O O O Hf Hf Hf Hf O O O O Hf O O O Hf O O Hf O O O O O Hf O O O O O Hf O O O O Hf O Hf Hf Hf Hf O O O O O Hf O O O In O In Be O Be In In O Be O Be O O O", "tags": "111110010000110110011101010101100001001110000101001011000001110010111011222111211211211111222111121211121212111112122212112122121112111112111221111111111111111111", "positions_angstrom": [[6.305, 6.078, 9.998], [9.021, 8.302, 11.905], [2.944, 4.069, 12.218], [3.496, 0.463, 11.989], [7.154, 0.208, 10.112], [4.228, 0.771, 6.378], [3.615, 0.023, 8.732], [0.154, 5.332, 10.119], [8.544, 1.323, 6.494], [1.654, 8.799, 6.998], [7.317, 7.693, 6.475], [6.32, 3.353, 6.53], [3.525, 4.891, 15.04], [7.447, 2.742, 10.536], [10.498, 6.438, 8.919], [7.081, 6.509, 11.346], [9.212, 4.692, 10.465], [3.289, 8.769, 6.829], [4.272, 9.977, 7.347], [7.491, 9.816, 16.079], [0.396, 0.42, 12.533], [7.483, 7.27, 13.889], [1.027, 1.058, 6.209], [6.138, 3.0, 9.602], [3.034, 5.487, 8.395], [4.88, 2.095, 10.12], [7.544, 6.204, 7.117], [2.544, 7.459, 10.218], [8.376, 9.32, 8.358], [4.578, 1.657, 11.625], [8.884, 3.237, 11.119], [3.107, 3.1, 7.504], [0.102, 6.146, 7.339], [7.594, 2.522, 5.945], [7.888, 10.376, 6.078], [8.44, 0.187, 12.438], [9.104, 5.886, 6.81], [1.35, 9.315, 8.54], [1.88, 10.294, 11.977], [9.743, 10.284, 10.212], [0.705, 6.129, 11.374], [2.081, 4.222, 8.039], [1.308, 1.248, 7.814], [0.946, 4.78, 7.032], [2.177, 1.953, 5.431], [2.263, 9.618, 13.533], [8.712, 1.345, 8.138], [7.001, -0.068, 11.691], [7.343, 9.203, 7.078], [6.665, 4.953, 6.537], [8.935, 3.292, 12.788], [1.139, 9.95, 5.951], [5.937, 1.033, 12.263], [3.43, 6.211, 9.848], [8.544, 0.18, 9.262], [5.803, 9.532, 7.47], [6.145, 2.661, 8.008], [0.892, 7.412, 6.689], [7.179, 6.339, 8.696], [5.785, 9.395, 18.071], [1.17, 4.011, 9.468], [9.831, 9.75, 11.748], [2.012, 0.276, 8.926], [4.918, 3.121, 5.693], [3.352, 5.037, 11.021], [10.025, 1.533, 5.849], [1.751, 0.891, 10.412], [7.549, 7.704, 12.347], [5.845, 4.532, 9.932], [3.613, 2.255, 6.204], [4.916, 6.849, 9.814], [6.492, 8.958, 12.076], [2.352, 9.155, 21.418], [9.358, 7.484, 22.548], [0.619, 5.047, 20.94], [0.673, 5.789, 18.826], [9.328, 2.141, 20.35], [4.589, 7.355, 15.748], [9.367, 4.058, 21.445], [0.605, -0.111, 14.647], [5.944, 7.515, 18.946], [7.609, 6.239, 22.676], [7.415, 5.792, 19.025], [7.439, 0.532, 20.165], [5.856, 1.091, 22.122], [2.443, 0.94, 18.513], [6.042, 6.836, 16.987], [1.01, 3.882, 15.663], [4.163, 3.152, 19.803], [4.095, 0.855, 16.469], [4.099, -0.244, 21.955], [7.6, -0.245, 21.966], [5.855, 7.492, 22.541], [4.261, 0.567, 20.097], [0.927, 8.432, 18.841], [3.914, 3.379, 15.568], [9.163, 1.1, 18.561], [4.11, 8.678, 23.258], [8.852, 6.641, 16.914], [9.359, 1.088, 22.138], [0.417, 0.108, 18.167], [0.465, 4.026, 17.587], [3.937, -0.474, 18.217], [4.119, 5.05, 20.938], [4.003, 5.655, 18.969], [2.358, 1.092, 22.12], [9.029, 4.067, 17.72], [2.347, 6.585, 20.741], [5.618, 2.444, 16.454], [7.764, 8.396, 19.189], [3.972, 8.301, 19.44], [1.486, -0.091, 16.423], [2.382, 2.126, 20.27], [5.869, 4.064, 21.435], [6.109, 1.101, 14.821], [0.598, -0.246, 21.965], [5.849, 6.584, 20.736], [4.108, 6.237, 22.679], [6.215, 1.473, 18.109], [0.604, 8.674, 23.266], [10.143, 8.774, 14.537], [7.658, -0.229, 18.159], [7.598, 8.676, 23.267], [7.223, 3.408, 15.667], [2.368, 4.061, 21.437], [0.609, 6.233, 22.685], [7.62, 3.118, 19.984], [7.624, 5.048, 20.938], [0.59, 3.203, 19.779], [2.996, 5.97, 16.168], [2.123, 1.605, 14.47], [5.857, 9.156, 21.406], [2.343, 2.05, 16.496], [9.458, 9.247, 17.605], [7.42, 4.998, 17.151], [9.538, 7.448, 18.698], [5.917, 2.091, 20.286], [2.354, 7.487, 22.547], [5.088, 9.16, 14.895], [3.328, 8.336, 17.088], [0.605, 0.686, 20.177], [9.361, 6.58, 20.74], [9.352, 9.151, 21.421], [2.501, 7.132, 18.644], [2.629, 3.594, 17.876], [0.966, 9.006, 11.432], [10.003, 2.258, 10.602], [0.501, 3.022, 13.831], [1.569, 3.182, 11.961], [7.926, 2.017, 14.146], [0.977, 2.425, 10.653], [4.15, 2.966, 12.459], [1.322, 7.515, 11.044], [8.523, 8.095, 15.462], [3.853, 0.249, 14.317], [9.818, 1.489, 14.765], [4.063, 4.189, 18.323], [4.831, 5.761, 14.567], [6.264, -0.395, 15.273], [0.528, 2.042, 17.36], [5.557, 4.089, 17.62], [2.622, 4.728, 13.665]]}, "run_times": ["melt and quench of 2 cells with the learned potential PET-MAD, 64 runs (162 atoms): 2,107 to 5,176 s each on 4 vCPUs (AMD EPYC, Intel Xeon).", "r²SCAN relaxation, 128 runs (162 atoms): 114 to 849 s each on 16 vCPUs (AMD EPYC, Intel Xeon).", "HSE06 single point, 4 runs (162 atoms): 663 to 802 s each on 16 vCPUs (Intel Xeon)."]}